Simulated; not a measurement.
{"material": "amorphous TiO₂", "defect": "F in place of O", "method": "These results are calculated by density functional theory, in the hybrid HSE06 unless a key names another functional. The film is modelled by 6 periodic cells, with no surface, which were chosen from 8 for a low energy and a wide gap. First the learned potential PET-MAD-S 1.6 quenched them from the melt at about 50 K/ps, with springs to keep hot anions from pairing. r²SCAN then aged each by keeping whichever of over 100 local disturbances lowered it, and r²SCAN+rVV10 relaxed it to zero stress. Plain r²SCAN then relaxed its atoms once more. Each site is a random O atom of a cell. The film only relaxes about the defect, and isn't melted or annealed with it, so an impurity that was there during growth may be bonded otherwise. Our plane-wave PAW DFT code relaxed each charge at fixed volume and spin, first in r²SCAN (500 eV) from distorted starts and from the neighbouring charges' structures, and then in HSE06 (450 eV) from the best of those, at Γ. Spin–orbit coupling and zero-point motion are left out. Charged cells have Kumagai and Oba's correction, and vertical levels that of Gake et al., both in our own code, with the film's dielectric constants from perturbation theory in r²SCAN, at Γ in one to three of its cells.", "known_error": "In our tests, mostly on vacancies, H and main-group guests in oxides and nitrides, a site's thermodynamic level in HSE06 moved by 0.05 eV in VASP at the same structures (root mean square), by 0.2 in a cell four times as large, and by 0.2 with 60% more starts, which moved a mean of six sites by 0.1. Most hardly moved, and a few by 1 eV or more. Those starts moved HSE06's vertical levels by 0.4 eV, and formation energies in both HSE06 and r²SCAN by 0.2, apart from two sites in Si₃N₄. Where we compared them, HSE06's gaps of such cells lay from about 1.5 eV under measured ones (SiO₂ and AlN) to about 1 over (Nb₂O₅), so whether a level near an edge is in a real film's gap isn't settled.", "check_against_measurements": "In HSE06, eleven vertical levels in amorphous oxides were 0.9 eV from measured absorption, photoemission and detrapping energies (root mean square), which misses our bar of 0.6, though an absorption also has the attraction that these leave out. The error in a change was 1.2 eV, against 2.1 for predicting none. HSE06's thermodynamic levels in two silicate glasses failed against redox potentials in melts: under 80% of pairs were in order, and changes were worse than predicting none. A melt compensates each charge and these cells don't, and the errors follow the defect's charge, by about 1 eV for each unit.", "definitions": "A level is the Fermi level at which two relaxed charges are equal in energy, whatever barrier lies between them. A vertical level keeps the atoms of its first charge, and has no attraction between electron and hole. Each method's edges are its own highest filled and lowest empty levels of the same cell with nothing added. They can be tail states, and they and the film's own traps can lie on the miscoordinated atoms that a fast quench leaves. U is the level at which a charge gains an electron less that at which it loses one. It is given only at sites where every carrier is on or beside the defect, so its mean needn't be the difference of the mean levels. A carrier counts as spread if under about half of it lies in a sphere of 15 atoms' volume. So small a cell can't hold a shallow, hydrogen-like state. A state with no unpaired electron is spin-restricted. Each method has its own state of each charge, which is the lowest that it found, except that one with a spread carrier has to be 0.7 eV lower to count, and one with a carrier trapped elsewhere 0.5 eV. Charges that weren't tried can be lower, as the film itself can trap further carriers. A bond is any contact within 0.45 Å of the covalent radii's sum that no third atom bridges at over 80°. Formation energies have the Fermi level at the method's own valence edge, and exchange atoms with F₂ molecules and O₂ molecules. They leave out what the glass itself gained, where undoing the defect shows a gain. An atom's spin or share is that in its Voronoi cell.", "charges_tried": ["+1", "0", "−1"], "site": "1 of 6", "place_angstrom": [5.19, 10.28, 10.47], "bonds_of_the_O_that_was_there_in_r2scan": "Ti at 1.92, Ti at 1.93, Ti at 2.04 Å", "the_host_cells_atoms_by_number_of_bonds_in_r2scan": {"O": {"2": 14, "3": 55, "4": 3}, "Ti": {"4": 1, "5": 11, "6": 22, "7": 2}}, "structure_before_relaxing_made_from_the_r2scan_host": {"lattice_angstrom": [[10.664, 0.099, 0.021], [0.099, 10.546, 0.112], [0.021, 0.118, 11.075]], "positions_angstrom": {"O1": [8.8, 3.4, 10.56], "O2": [9.72, 7.33, 10.16], "O3": [4.75, 6.49, 8.78], "O4": [3.1, 1.81, 10.62], "O5": [5.94, 9.86, 2.09], "O6": [5.13, 2.06, 8.07], "O7": [6.82, 10.5, 8.27], "O8": [3.29, 4.92, 2.75], "O9": [7.16, 10.32, 5.16], "O10": [10.29, 5.09, 1.02], "O11": [1.79, 2.48, 8.04], "O12": [2.86, 7.14, 7.31], "O13": [4.77, 0.85, 5.67], "O14": [10.26, 10.37, 5.11], "O15": [7.7, 7.9, 4.35], "O16": [4.46, 7.49, 2.28], "O17": [3.17, 9.18, 0.49], "O18": [6.52, 1.99, 11.0], "O19": [8.03, 10.03, 11.21], "O20": [10.56, 7.24, 7.83], "O21": [1.97, 7.42, 9.89], "O22": [2.68, 9.36, 2.98], "O23": [3.44, 0.05, 8.22], "O24": [3.84, 6.53, 4.94], "O25": [1.55, 10.35, 9.68], "O26": [4.18, 1.03, 3.21], "O27": [5.15, 9.0, 4.48], "O28": [8.65, 10.0, 3.05], "O29": [1.54, 6.83, 1.8], "O30": [9.84, 3.79, 7.91], "O31": [1.67, 1.27, 3.7], "O32": [7.6, 3.96, 4.65], "O33": [9.68, 2.14, 3.57], "O34": [9.09, 7.87, 1.73], "O35": [2.23, 4.7, 11.14], "O36": [9.08, 6.11, 3.54], "O37": [8.79, 5.57, 6.03], "O38": [9.51, 9.46, 8.94], "O39": [1.17, 9.17, 7.6], "O40": [0.3, 9.16, 2.86], "O41": [4.83, 3.27, 4.34], "O42": [8.1, 3.45, 1.87], "O43": [4.47, 4.78, 6.66], "O44": [0.3, 9.07, 0.34], "O45": [8.47, 1.62, 6.17], "O46": [6.2, 7.94, 11.08], "O47": [2.41, 3.32, 5.16], "O48": [3.74, 4.14, 9.2], "O49": [6.92, 1.63, 3.42], "O50": [0.47, 2.68, 10.43], "O51": [5.61, 3.86, 1.54], "O52": [7.49, 5.64, 0.33], "O53": [6.21, 4.44, 9.73], "O54": [10.56, 7.53, 4.98], "O55": [2.18, 8.62, 5.2], "O56": [6.32, 6.72, 5.97], "O57": [9.71, 1.13, 1.04], "O58": [5.24, 8.75, 7.02], "O59": [1.5, 4.92, 8.7], "O60": [6.12, 5.5, 3.34], "O61": [4.41, 6.05, 11.19], "O62": [0.78, 4.79, 3.56], "O63": [0.85, 3.05, 1.94], "O64": [8.29, 8.88, 6.92], "O65": [8.31, 1.38, 9.09], "O66": [10.45, 3.67, 5.52], "O67": [1.2, 5.61, 6.14], "O68": [10.38, 1.09, 7.86], "O69": [7.39, 6.85, 8.74], "O70": [2.15, 0.57, 5.9], "O71": [7.06, 3.81, 7.34], "Ti72": [9.82, 2.92, 1.1], "Ti73": [3.1, 5.91, 9.79], "Ti74": [6.64, 3.42, 3.13], "Ti75": [5.33, 3.8, 8.12], "Ti76": [3.32, 10.65, 10.24], "Ti77": [4.73, 5.55, 1.94], "Ti78": [8.93, 7.76, 8.34], "Ti79": [7.44, 5.97, 4.61], "Ti80": [0.98, 4.05, 7.27], "Ti81": [3.41, 1.68, 4.71], "Ti82": [3.72, 8.1, 3.95], "Ti83": [9.38, 8.11, 3.58], "Ti84": [5.81, 10.7, 3.7], "Ti85": [1.64, 8.59, 1.57], "Ti86": [0.62, 2.85, 3.87], "Ti87": [0.65, 8.61, 9.5], "Ti88": [4.6, 6.89, 6.95], "Ti89": [1.29, 10.05, 4.34], "Ti90": [9.83, 2.5, 9.2], "Ti91": [6.24, 6.41, 10.04], "Ti92": [1.54, 0.41, 7.6], "Ti93": [1.39, 4.95, 1.73], "Ti94": [1.28, 7.54, 6.52], "Ti95": [9.12, 6.42, 0.58], "Ti96": [3.77, 4.58, 4.9], "Ti97": [5.05, 0.29, 7.38], "Ti98": [10.35, 5.62, 4.93], "Ti99": [9.4, 9.91, 1.3], "Ti100": [5.06, 8.83, 0.93], "Ti101": [8.68, 0.77, 4.37], "Ti102": [2.23, 3.2, 9.84], "Ti103": [8.46, 3.6, 6.33], "Ti104": [6.75, 8.65, 5.86], "Ti105": [7.0, 3.58, 0.18], "Ti106": [6.84, 0.49, 10.09], "Ti107": [8.76, 10.77, 7.73], "F108": [5.19, 10.28, 10.47]}}, "gap_in_hse06_ev": 4.27, "gap_in_r2scan_ev": 3.01, "levels": [{"charges": "+1/0", "above_valence_edge_in_hse06_ev": 3.88, "below_conduction_edge_in_hse06_ev": 0.39, "above_valence_edge_in_r2scan_ev": 2.93, "notes_on_hse06": ["Here the spin changes on the atoms beside the F, and hardly on the F itself."]}, {"charges": "0/−1", "above_valence_edge_in_hse06_ev": 3.3, "below_conduction_edge_in_hse06_ev": 0.97, "above_valence_edge_in_r2scan_ev": 3.01, "notes_on_hse06": ["Here a carrier lies mainly on the film's atoms beyond the defect's first neighbours at charge −1, in a trap that the film has anyway or that the defect made."]}, {"charges": "+1/−1", "above_valence_edge_in_hse06_ev": 3.59, "below_conduction_edge_in_hse06_ev": 0.68, "above_valence_edge_in_r2scan_ev": 2.97, "notes_on_hse06": ["Here a carrier lies mainly on the film's atoms beyond the defect's first neighbours at charge −1, in a trap that the film has anyway or that the defect made."]}], "vertical_levels": [{"from_charge": "0", "to_charge": "+1", "above_valence_edge_in_hse06_ev": 2.72, "below_conduction_edge_in_hse06_ev": 1.55}], "states_in_hse06": [{"charge": "+1", "unpaired_electrons": 0, "lowest_of_the_charges_tried_at_fermi_levels": "below 3.59 eV", "formation_energy_in_hse06_ev": -3.96, "formation_energy_in_r2scan_ev": -3.16, "correction_included_in_hse06_ev": 0.02, "bonds_of_the_added_F": "Ti at 1.98, Ti at 2.01 Å", "other_minima": [{"uncorrected_energy_over_this_in_hse06_ev": 0.13, "unpaired_electrons": 0}], "unpaired_electrons_tried_in_either_method": [0], "starts": {"HSE06": 2, "r²SCAN": 6}, "largest_force_ev_per_angstrom": 0.033, "relaxed_positions_of_atoms_that_moved_over_0.15_angstrom": {"O5": [5.79, 9.59, 1.91], "O6": [5.12, 2.13, 8.28], "O12": [2.78, 6.96, 7.45], "O13": [4.68, 0.96, 5.94], "O16": [4.4, 7.38, 2.52], "O20": [10.39, 7.21, 7.6], "O24": [3.82, 6.56, 5.08], "O25": [1.46, 10.45, 9.76], "O26": [4.27, 0.89, 3.36], "O41": [4.66, 3.23, 4.4], "O46": [6.13, 8.28, 10.64], "O47": [2.39, 3.32, 5.43], "O49": [6.92, 1.59, 3.24], "O52": [7.55, 5.77, 0.27], "O61": [4.81, 6.41, 11.49], "Ti72": [9.91, 2.99, 0.95], "Ti73": [2.8, 6.06, 9.08], "Ti74": [6.81, 3.38, 3.02], "Ti76": [3.16, 10.72, 10.3], "Ti77": [4.78, 5.46, 2.06], "Ti80": [1.02, 3.86, 7.03], "Ti84": [5.92, 10.56, 3.44], "Ti97": [5.03, 0.42, 7.58], "Ti100": [4.92, 8.34, 0.93], "Ti106": [6.99, 0.55, 10.13], "F108": [5.17, 10.61, 10.34]}}, {"charge": "0", "unpaired_electrons": 1, "carriers": "on or beside the defect", "formation_energy_in_hse06_ev": -0.08, "formation_energy_in_r2scan_ev": -0.23, "bonds_of_the_added_F": "Ti at 1.95, Ti at 2.01 Å", "atoms_with_most_spin": [{"atom": "Ti76", "spin": 0.84, "from_the_added_atom_angstrom": 2.0, "bonds": "O at 1.82, O at 1.97, O at 1.98, F at 2.01, O at 2.03 Å"}], "other_minima": [{"uncorrected_energy_over_this_in_hse06_ev": -0.26, "unpaired_electrons": 1, "carriers": "some trapped elsewhere in the film"}, {"uncorrected_energy_over_this_in_hse06_ev": 0.16, "unpaired_electrons": 1}], "unpaired_electrons_tried_in_either_method": [1], "starts": {"HSE06": 4, "r²SCAN": 9}, "largest_force_ev_per_angstrom": 0.029, "relaxed_positions_of_atoms_that_moved_over_0.15_angstrom": {"O1": [8.84, 3.47, 10.44], "O4": [3.07, 1.99, 10.71], "O5": [5.81, 9.58, 1.94], "O6": [5.11, 2.12, 8.29], "O12": [2.78, 6.97, 7.42], "O13": [4.7, 0.97, 5.94], "O16": [4.41, 7.36, 2.53], "O17": [3.28, 9.04, 0.51], "O18": [6.67, 2.04, 11.0], "O20": [10.35, 7.19, 7.52], "O25": [1.41, 10.44, 9.68], "O26": [4.26, 0.9, 3.37], "O41": [4.64, 3.24, 4.4], "O42": [8.2, 3.52, 1.79], "O46": [6.16, 8.26, 10.64], "O47": [2.39, 3.32, 5.46], "O48": [3.7, 4.28, 9.13], "O49": [6.91, 1.59, 3.22], "O52": [7.56, 5.76, 0.25], "O59": [1.43, 4.95, 8.52], "O61": [4.83, 6.4, 11.49], "Ti72": [9.92, 3.0, 0.92], "Ti73": [2.77, 6.09, 9.07], "Ti74": [6.82, 3.37, 3.0], "Ti76": [3.23, 10.78, 10.36], "Ti77": [4.78, 5.45, 2.05], "Ti80": [1.01, 3.87, 7.03], "Ti84": [5.91, 10.56, 3.45], "Ti87": [0.61, 8.78, 9.59], "Ti90": [9.96, 2.48, 9.09], "Ti96": [3.69, 4.57, 5.03], "Ti97": [5.01, 0.4, 7.58], "Ti100": [4.94, 8.32, 0.94], "Ti102": [2.29, 3.34, 9.89], "Ti105": [7.1, 3.67, 0.09], "Ti106": [7.01, 0.55, 10.13], "F108": [5.23, 10.59, 10.41]}}, {"charge": "−1", "unpaired_electrons": 2, "carriers": "some trapped elsewhere in the film", "lowest_of_the_charges_tried_at_fermi_levels": "above 3.59 eV", "formation_energy_in_hse06_ev": 3.22, "formation_energy_in_r2scan_ev": 2.78, "correction_included_in_hse06_ev": 0.06, "bonds_of_the_added_F": "Ti at 2.06, Ti at 2.06, Ti at 2.28 Å", "atoms_with_most_spin": [{"atom": "Ti107", "spin": 0.87, "from_the_added_atom_angstrom": 4.6, "bonds": "O at 1.97, O at 2.03, O at 2.07, O at 2.10, O at 2.13, O at 2.17 Å"}, {"atom": "Ti73", "spin": 0.84, "from_the_added_atom_angstrom": 5.0, "bonds": "O at 1.95, O at 2.04, O at 2.07, O at 2.08, O at 2.11, O at 2.18 Å"}], "other_minima": [{"uncorrected_energy_over_this_in_hse06_ev": 0.13, "unpaired_electrons": 2}, {"uncorrected_energy_over_this_in_hse06_ev": 0.96, "unpaired_electrons": 0}], "unpaired_electrons_tried_in_either_method": [0, 2], "starts": {"HSE06": 3, "r²SCAN": 14}, "largest_force_ev_per_angstrom": 0.026, "relaxed_positions_of_atoms_that_moved_over_0.15_angstrom": {"O45": [8.45, 1.73, 6.05], "O46": [6.09, 8.04, 11.03], "Ti100": [5.0, 8.74, 1.09], "Ti106": [7.03, 0.55, 10.01], "Ti107": [8.8, 10.69, 7.57]}}]}